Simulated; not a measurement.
{"formula": "AuRhS2", "space_group": "R-3m", "property": "spin–orbit splittings at the band edges", "method": {"name": "r²SCAN with spin–orbit coupling", "program": "dft", "known_error": "In our tests on 11 semiconductors with no atom heavier than tellurium, r²SCAN's split-off energies were typically 5% under the measured ones (in Carrier and Wei, arXiv:cond-mat/0403409), while its gaps are usually too narrow, and its spin splittings have had only one test against measurement (Sakano et al., arXiv:1205.3005)."}, "notes": ["The bands, and so the gap, were made self-consistent with spin–orbit coupling, with no atom moved.", "The crystal has an inversion, which with time reversal keeps every level twofold, so no band's spins are split.", "Coordinates of k are in the reciprocal axes of the conventional cell."], "structure": {"cell": {"a": 3.548, "c": 20.897}, "sites": [["Au", "3a", 0, 0, 0], ["Rh", "3b", 0, 0, 0.5], ["S", "6c", 0, 0, 0.1099]], "relaxed_in": "r²SCAN", "starting_structure": "a calculated one from the Open Quantum Materials Database"}, "values": {"r²SCAN_gap_without_the_coupling_eV": 0.92, "r²SCAN_gap_with_the_coupling_eV": 0.89, "valence_top_at": "near k = (0.06, 0.06, 1.5)", "conduction_bottom_at": "near k = (0, 0.32, 0.83)", "valence_spin_splitting_meV": 0, "valence_spin_splitting_coefficient_α_eV_Å": 0, "conduction_spin_splitting_meV": 0, "conduction_spin_splitting_coefficient_α_eV_Å": 0}, "ground_state": {"method": "r²SCAN", "program": "dft", "energy_above_hull_meV_per_atom": 0, "magnetic_order": "none"}, "notes_on_the_results": {"notes": ["Without the coupling, neither edge is a threefold level that lies clear of the other bands, so no split-off energy is given.", "The remaining notes are on the crystal's structure and ground state.", "At its size, the gap in r²SCAN is typically 20 to 40% too narrow, by our tests, and can be under half the real one."]}, "run_times": {"this_property": ["r²SCAN+SOC single point with band energies (4 atoms, 196 k-points, with a search for the band edges over many further k-points): 12 s on 4 vCPUs (AMD EPYC)."]}}